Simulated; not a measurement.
{"title": "Diffusion of Pt through MoSi₂, by Si vacancies", "series": ["Guests in MoSi₂, on the Si site", "Pt in silicides, on a non-metal's site"], "method": "Plane-wave PAW DFT in our DFT code, in a neutral periodic cell of the ideal crystal, of fixed size, at 0 K, with no zero-point energy or spin–orbit coupling. The learned potential PET-OMat-S 1.0 proposed starting structures, and gives none of the values. r²SCAN relaxed them with quicker settings: a 2×2×2 k-mesh, a smearing of 0.2 eV, coarser grids, larger cores for a host's late metals, and plane waves that fade out around 390 eV. r²SCAN's energies are single points at those structures, on a 5×5×5 mesh (interpolated from a coarser one) with that cutoff at 570 eV and a search for lower electronic and magnetic states, and are extrapolated from a smearing of 0.1 eV to none. PBEsol, RPBE and optB86b-vdW gave single points on the coarse mesh, with spin only where r²SCAN has moments and with those structures stretched to each one's own lattice, and take r²SCAN's correction for the mesh.", "search": "The potential found 17 forms and tried 50 paths between them. r²SCAN then made 13 relaxations, screened the saddles that could matter by single points, and made 3 climbing-image elastic bands, from bent starts. No saddle's vibrations were calculated. The search allows one vacancy, within 4.7 Å of the guest, and at most one host atom on a wrong site, so it leaves out clusters of vacancies. This is diffusion through the perfect lattice, while in a real film grain boundaries are often much faster.", "definitions": "The migration barrier is the highest saddle of the lowest path found on which the guest can travel without end, over the defect's lowest form. The pair has to travel as a whole, so the vacancy must also get round the guest, or leave it and come back. A binding energy is positive where the two attract. The activation energies are the highest saddle over the lone guest on its site, with and without the cost of making the vacancy, and hold at low temperature while few guests are paired. But where a vacancy costs less than the binding energy, most guests on these sites are paired in equilibrium, so the one with equilibrium vacancies counts from the pair, and equals the migration barrier. Clusters aren't allowed for. A guest that prefers another sort of site has to pay that difference too. A removed host atom goes to a reservoir at either of two limits. Each is where the host meets that pure element (body-centred cubic Mo; diamond-cubic Si) or, if that comes first, where the other element's vacancies cost nothing. Each method has its own limits, which are named as in r²SCAN. These are outer bounds, which ignore antisites, the host's other compounds and any that the guest would form. A relaxation volume is by how much the defect would swell the crystal at a fixed shape (which the bulk modulus also assumes), and directions are on the conventional cell's three axes.", "known_errors": "Against measurements, the main method's activation energies with equilibrium vacancies, taken at a pure element's chemical potential or midway between the two and not at these records' narrower limits, were 51% off on average (2.25 eV, and at worst 101% too high, for Mo in MoSi₂) for 10 cases in TiC, ZrC, NbC, NiAl, MoSi₂, TiSi₂, CoSi₂ and TiN, and 9 were too high. That misses our mark for the values. The other functionals erred alike. The cell's size and the search's limits explain a part. The rest, which wasn't tested, is probably that real samples are off stoichiometry, and diffuse by clusters of defects or along boundaries. So diffusion in a real film may be many decades faster. The barrier wasn't checked apart from the other terms. In tests, a final mesh 1.6 times as dense moved 9 barriers by 0.01 eV on average (0.4% of their size, and 0.03 eV at most), and 21 vacancies' formation energies by 0.03 eV on average (1.4% of their size, and 0.13 eV at most). Cells of twice the size moved 14 barriers by 0.09 eV on average (3.0% of their size, and 0.39 eV at most), and 12 vacancies' formation energies by 0.07 eV on average (2.3% of their size, and 0.29 eV at most). VASP in our DFT code's place moved 7 barriers by 0.01 eV on average (0.3% of their size, and 0.02 eV at most), and 4 vacancies' formation energies by 0.01 eV on average (0.3% of their size, and 0.02 eV at most). The search can miss a lower path or form. Of 53 routes that a test searched again, twice as hard and with other potentials, 4 ended with a saddle or a resting form over 0.1 eV lower, and 2 with one that much higher, by up to 23% of the barrier. Binding energies are less sure in proportion. The denser mesh moved 7 of them by 0.03 eV on average (9% of their size, and 0.06 eV at most), and the larger cells moved 10 by 0.04 eV (10%, and 0.14 eV at most).", "doubts": ["Some of these results are doubtful; see the notes after them."], "host": {"name": "MoSi₂", "structure": "tetragonal MoSi₂ type", "space_group": "I4/mmm (139)", "r²SCAN lattice constants, Å": [3.202, 3.202, 7.819], "r²SCAN bulk modulus, GPa": 219, "supercell": "192 sites, at least 15.01 Å from their images", "formation energy, eV per atom": {"r²SCAN": -0.47, "PBEsol": -0.6, "RPBE": -0.46, "optB86b-vdW": -0.46}, "r²SCAN mean Bader charges, e": {"Mo": 0.15, "Si": -0.08}, "r²SCAN chemical potentials, in eV from the pure elements'": {"Mo-rich": {"Si": -0.71}, "Si-rich": {"Mo": -1.41}}}, "values": {"migration barrier, eV": {"r²SCAN": 1.06, "PBEsol": 0.87, "RPBE": 0.86, "optB86b-vdW": 0.84}, "binding energy of the lowest pair, eV": {"r²SCAN": 0.42, "PBEsol": 0.25, "RPBE": 0.29, "optB86b-vdW": 0.28}, "activation energy at a fixed concentration of vacancies, eV": {"r²SCAN": 0.64, "PBEsol": 0.62, "RPBE": 0.57, "optB86b-vdW": 0.56}, "r²SCAN binding energy of a pair 4.52 Å apart, partly with the quicker settings, eV": -0.34, "the path's highest hop that moves the guest": {"in which": "the guest moves 0.99 Å", "its top over the lowest pair, eV": {"r²SCAN": 0.35, "PBEsol": 0.3, "RPBE": 0.3, "optB86b-vdW": 0.3}}, "directions": "That barrier is for travel within the (0 0 1) plane or any equivalent. A vacancy that goes further than 4.7 Å from the guest wasn't tried, and might open more directions at that barrier.", "migration barrier in all three dimensions (an upper bound), eV": {"r²SCAN": 2.98, "PBEsol": 2.85, "RPBE": 2.67, "optB86b-vdW": 2.63}, "agreement": "r²SCAN, PBEsol, RPBE and optB86b-vdW put the migration barrier from 0.84 to 1.06 eV, a spread of 21% of r²SCAN's value."}, "rates": {"about": "Each is log₁₀ of a rate in s⁻¹, as ν exp(−E/kT) with that functional's energy. ν is 4.3 THz, the frequency in a sine-shaped well of the limiting hop's r²SCAN height, length and mass. That leaves out the entropy and the number of equivalent hops, which can add two or more decades, and an error of 0.1 eV is 0.75 decades at 400 °C.", "one pair's passages over the highest saddle": {"100 °C": {"r²SCAN": -1.6, "PBEsol": 0.9, "RPBE": 1.0, "optB86b-vdW": 1.3}, "400 °C": {"r²SCAN": 4.7, "PBEsol": 6.1, "RPBE": 6.2, "optB86b-vdW": 6.4}, "800 °C": {"r²SCAN": 7.7, "PBEsol": 8.5, "RPBE": 8.6, "optB86b-vdW": 8.7}}}, "the lowest form, in r²SCAN": {"form": "The guest lies off the sites, 1.31 Å from the nearest. Empty sites: Si (1.3 Å from the guest), Si (1.3 Å from the guest).", "guest's nearest atoms' distances, Å": {"Mo": [2.53, 2.53, 3.15, 3.15, 3.15, 3.16], "Si": [2.55, 2.55, 2.56, 2.56]}, "guest's Bader charge, e": -0.99, "guest's Bader volume, Å³": 20.0, "guest's moment, μB": 0.0, "relaxation volume, Å³": 1.8, "atoms around the guest (x y z from it, Å)": "Mo 0.90 -0.90 2.19; Mo -0.90 0.90 -2.19; Si -0.70 -2.36 0.68; Si -2.36 -0.70 -0.68; Si 2.36 0.70 0.68; Si 0.70 2.36 -0.68; Mo -0.78 -2.36 -1.94; Mo 2.36 0.78 -1.94; Mo -2.36 -0.77 1.95; Mo 0.78 2.36 1.95; Si 0.80 -0.80 -3.20; Si -0.80 0.81 3.20; Si 2.38 -2.38 0.67; Si -2.38 2.38 -0.67"}, "the highest saddle, in r²SCAN": {"on a hop in which": "an atom of Si moves 2.64 Å", "that atom's nearest atoms' distances, Å": {"Mo": [2.38, 2.45, 2.99], "Si": [2.54, 2.66, 2.67]}, "guest's nearest atoms' distances, Å": {"Si": [2.5, 2.54, 2.58, 2.66, 3.14], "Mo": [2.66, 2.71, 2.72, 2.77, 2.82]}, "guest's Bader charge, e": -1.33, "guest's Bader volume, Å³": 18.3, "guest's moment, μB": 0.0, "relaxation volume, Å³": 5.6}, "path": {"about": "Energies here are r²SCAN's with the quicker settings, over form A, which is the lowest with the final ones. These hops can be repeated without end, and each round advances the guest by 1.6 Å along [1 0 0] on average.", "forms": {"A": {"energy, eV": 0.0, "form": "The guest lies off the sites, 1.31 Å from the nearest. Empty sites: Si (1.3 Å from the guest), Si (1.3 Å from the guest)."}, "B": {"energy, eV": 0.21, "form": "The guest is on a site of Si, 0.34 Å from its centre. Empty site: Si (2.3 Å from the guest)."}, "C": {"energy, eV": 0.7, "form": "The guest is on a site of Si, 0.36 Å from its centre. Empty site: Si (2.9 Å from the guest)."}}, "hops": [{"from": "A", "to": "B", "in which": "the guest moves 0.99 Å", "top, eV": 0.32}, {"from": "B", "to": "C", "in which": "an atom of Si moves 2.64 Å", "top, eV": 0.96}, {"from": "C", "to": "B", "in which": "an atom of Si moves 2.64 Å", "top, eV": 0.96}, {"from": "B", "to": "A", "in which": "the guest moves 0.99 Å", "top, eV": 0.32}]}, "notes_on_the_results": {"doubts": ["In r²SCAN the guest and a vacancy on the Si sites still repel by 0.34 eV when 4.52 Å apart. If that comes from the cell's size, that site's solution, binding and activation energies are off by up to as much.", "A host atom's hop limits the path, and atoms can take wrong sites well under its top. Cycles with two host atoms on wrong sites weren't tried, so the barrier is an upper bound."]}, "run_times": ["r²SCAN relaxation of the perfect supercell, in our DFT code (192 atoms): 129 s on 16 vCPUs (AMD EPYC).", "r²SCAN single points at the full cutoff, on the fine mesh with a search for lower electronic states, and on the coarse mesh, in our DFT code, 7 runs (191 to 192 atoms): 1,255 to 2,547 s each on 32 vCPUs (AMD EPYC).", "single points in PBEsol, RPBE, optB86b-vdW, in our DFT code, 3 runs (191 to 192 atoms): 462 to 762 s each on 8 vCPUs (AMD EPYC).", "relaxations of a reference crystal or molecule in each functional, in our DFT code, 8 runs (1 to 8 atoms): 11 to 148 s each on 8 vCPUs (AMD EPYC, Intel Xeon).", "a search for forms and paths with the learned potential PET-OMat-S 1.0, which only proposes structures (191 atoms): 594 s on 8 vCPUs (AMD EPYC).", "a stretch of the search for the lowest path, which is many r²SCAN relaxations and elastic bands, in our DFT code, 2 runs (191 atoms): 1,261 to 2,881 s each on 16 vCPUs (AMD EPYC).", "single points in PBEsol, RPBE, optB86b-vdW, in our DFT code (191 atoms): 1,947 s on 16 vCPUs (AMD EPYC).", "a search for single sites' forms with the learned potential PET-OMat-S 1.0, which only proposes structures, 2 runs (191 to 192 atoms): 93 to 585 s each on 4 vCPUs (AMD EPYC).", "r²SCAN relaxations of one site, in our DFT code, 2 runs (191 to 192 atoms): 144 to 173 s each on 8 vCPUs (AMD EPYC)."]}